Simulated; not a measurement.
{"formula": "Mg7Ga3", "space_group": "C2/m", "property": "electric field gradients and quadrupole couplings", "method": {"name": "r²SCAN", "program": "dft", "known_error": "In our tests on 74 crystals, 83 quadrupole couplings of various elements lay typically 10% from the measured ones, and within 25% four times in five, though small ones can be far off."}, "notes": ["The gradients are for atoms at rest. Vzz is the tensor's principal value of largest size. A coupling is the size of eQVzz/h, for the isotope's tabulated quadrupole moment Q (Stone, IAEA, INDC(NDS)-0833, 2021). A site's number counts its element's sites in the structure's order."], "caution": "Some of these results are doubtful; see the notes after them.", "values": {"sites": {"Mg1": {"Vzz_1e21_V_per_m2": -0.64, "asymmetry": 0.67, "isotope": "25Mg", "quadrupole_coupling_size_MHz": 3.07, "highest_NQR_line_MHz": 0.86}, "Mg2": {"Vzz_1e21_V_per_m2": 0.54, "asymmetry": 0.19, "isotope": "25Mg", "quadrupole_coupling_size_MHz": 2.6, "highest_NQR_line_MHz": 0.774}, "Mg3": {"Vzz_1e21_V_per_m2": 0.32, "asymmetry": 0.97, "isotope": "25Mg", "quadrupole_coupling_size_MHz": 1.55, "highest_NQR_line_MHz": 0.413}, "Mg4": {"Vzz_1e21_V_per_m2": 0.42, "asymmetry": 0.94, "isotope": "25Mg", "quadrupole_coupling_size_MHz": 2.04, "highest_NQR_line_MHz": 0.545}, "Ga1": {"Vzz_1e21_V_per_m2": -2.65, "asymmetry": 0.79, "Vzz_axis": "along b", "isotope": "69Ga", "quadrupole_coupling_size_MHz": 10.9, "highest_NQR_line_MHz": 6.01}, "Ga2": {"Vzz_1e21_V_per_m2": 5.02, "asymmetry": 0.08, "Vzz_axis": "at 62° to its shortest bond (to Mg)", "isotope": "69Ga", "quadrupole_coupling_size_MHz": 20.7, "highest_NQR_line_MHz": 10.4}}}, "structure": {"cell": {"a": 15.047, "b": 4.494, "c": 6.085, "beta": 103.85}, "sites": [["Mg", "2a", 0, 0, 0], ["Mg", "4i", 0.2053, 0, 0.6521], ["Mg", "4i", 0.3759, 0, 0.1154], ["Mg", "4i", 0.4139, 0, 0.6457], ["Ga", "2c", 0, 0, 0.5], ["Ga", "4i", 0.189, 0, 0.1721]], "relaxed_in": "r²SCAN", "starting_structure": "a calculated one from the Alexandria database"}, "ground_state": {"method": "r²SCAN", "program": "dft", "energy_above_hull_meV_per_atom": 42, "magnetic_order": "none"}, "notes_on_the_results": {"notes": ["By Löwdin's projections, Ga1's p orbital along the axis of Vzz holds 1.24 electrons, and the two across it 1.13 each on average; Ga2's p orbital along the axis of Vzz holds 1.04 electrons, and the two across it 1.26 each on average. These counts move charge from anions to cations, so they compare only between sites with like neighbours, and to about 0.03 electron. In our tests such counts followed large changes of a gradient, but not always those of about 10%.", "At Mg1, Mg2, Mg3 and Mg4, a coarser mesh of k-points may change the gradient by up to a quarter, or by 0.04 × 10²¹ V/m² where it is small.", "Where the asymmetry is near 1, Vzz's sign and axis say little."]}, "run_times": {"this_property": ["r²SCAN single point with electric field gradients, 2 runs (10 atoms): 17 s (1,125 k-points) and 21 s (2,304 k-points) on 16 vCPUs (AMD EPYC).", "r²SCAN single point (10 atoms, 450 k-points): 10 s on 16 vCPUs (AMD EPYC).", "Together these used 13 vCPU-minutes."]}}